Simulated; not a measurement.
{"formula": "GdPdSn", "space_group": "Pnma", "property": "electric field gradients and quadrupole couplings", "method": {"name": "r²SCAN", "program": "our DFT code", "known_error": "In our tests on 74 crystals, none a known magnet or with a U, 83 quadrupole couplings lay typically 10% from the measured ones, but small ones can be far off, and in four salts with nearly degenerate d orbitals Fe's Mössbauer splittings were mostly 1.6 to 3 times too large."}, "notes": ["The gradients are for atoms at rest. Vzz is the tensor's principal value of largest size. A coupling is the size of eQVzz/h, for the isotope's tabulated quadrupole moment Q (Stone, IAEA, INDC(NDS)-0833, 2021).", "Spin–orbit coupling is left out, which can move the gradients at and beside Gd and Sn. In our tests it moved some heavy elements' by next to nothing, and Bi's in Bi₂Se₃ by over half.", "The gradient at Pd is what is left of large parts that cancel. In our repeats of gradients over 0.3 × 10²¹ V/m² that passed our other checks, our DFT code's and VASP's sizes differed by over a quarter at 3 of 36 sites of Pd and 12 of 55 of Pt.", "The gradient at Gd is less sure than the known error says: in our tests on three metals, Gd's was 0.4 to 1.6 times the measured one.", "The gradients are those of the magnetic state, whose order, uneven filling of the orbitals or slight distortion can give a site a gradient or an asymmetry that the structure's symmetry forbids. Where it makes a site's atoms differ, the largest is given. An NQR line leaves out the hyperfine field of that order, which would split it.", "The remaining notes are on the crystal's structure and ground state.", "r²SCAN can choose the wrong magnetic order in a metal."], "caution": "Some of these results are doubtful; see the notes after them.", "structure": {"cell": {"a": 7.31, "b": 4.646, "c": 7.942}, "sites": [["Gd", "4c", -0.0109, 0.25, 0.2048], ["Pd", "4c", 0.2022, 0.25, 0.5838], ["Sn", "4c", 0.308, 0.25, 0.912]], "relaxed_in": "r²SCAN", "starting_structure": "a measured one from the Crystallography Open Database"}, "values": {"sites": {"Gd": {"Vzz_1e21_V_per_m2": 2.21, "asymmetry": 0.82, "Vzz_axis": "towards a neighbouring Sn", "isotope": "155Gd", "quadrupole_coupling_size_MHz": 67.9, "highest_NQR_line_MHz": 37.6}, "Pd": {"Vzz_1e21_V_per_m2": 4.62, "asymmetry": 0.39, "isotope": "105Pd", "quadrupole_coupling_size_MHz": 73.7, "highest_NQR_line_MHz": 21.5}, "Sn": {"Vzz_1e21_V_per_m2": 11.0, "asymmetry": 0.02}}}, "ground_state": {"method": "r²SCAN", "program": "our DFT code", "energy_above_hull_meV_per_atom": 0, "magnetic_order": "antiferromagnetic"}, "notes_on_the_results": {"notes": ["At Pd and Sn, a coarser mesh of k-points may change the gradient by up to a quarter, or by 0.04 × 10²¹ V/m² where it is small.", "Where the asymmetry is near 1, Vzz's sign and axis say little.", "The remaining notes are on the crystal's structure and ground state.", "Learned potentials relaxed some other structures of this formula and put them higher, and DFT didn't calculate them, so one may still be lower."]}, "run_times": {"this_property": ["Our DFT code, r²SCAN single point with electric field gradients, 2 runs (24 atoms, spin-polarised): 94 s (160 k-points) and 5.6 min (360 k-points) on 16 vCPUs (AMD EPYC)."]}}